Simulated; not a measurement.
{"material": "amorphous Sn₄₉Zn₃₂In₁₉ oxide", "family": "amorphous oxide semiconductors", "design": {"base": "Sn", "second": "Zn", "second_percent": 32, "third": "In", "third_percent": 19, "fourth": null, "fourth_percent": 0}, "nominal_atomic_percent": {"In": 7.35, "O": 61.32, "Sn": 18.96, "Zn": 12.38}, "method": "The learned potential PET-MAD-S 1.6 cooled 6 melts of about 100 atoms (starting temperature 3400 to 4000 K) at 74 to 230 K/ps, with its pressure corrected to DFT's, to 45% of their starting temperature, and then to 300 K in a few ps. r²SCAN+rVV10 then relaxed each glass's atoms and volume at 0 K. Springs kept the hot anions from pairing. So fast a quench leaves more disorder than a real glass has, and the composition may really crystallise or unmix. VASP then calculated the cells in r²SCAN+rVV10 at one k-point, without spin. A cell counts as relaxed if no force is over 0.15 eV/Å. A learned potential proposes how the ions follow a strain or a field, and directions in which it slides are pinned. That can leave one cell's modulus a fifth too high. The moduli are Voigt's averages, an upper bound. Neighbours are counted within 1.32 times the cation's usual distance to its three nearest anions, and their means are over the cations. The mean bond length averages each kind of bond's median. The formation energy is from the elements' crystals and molecules, whose runs had their own cutoff and k-meshes, with no correction. The electrons' responses are plain r²SCAN's. ε∞ is from our DFT code, by perturbation theory on a 3×3×3 mesh, with the cells as VASP had relaxed them. The ions' part of κ is VASP's, with Born charges from a finite field at one k-point. The spectrum is VASP's, of independent electrons on a 3×3×3 mesh, with the empty bands raised by HSE06's shift. Tauc's line is fitted where α is 30,000 to 200,000 per cm, and no gap is given where it ends well below the cells' lowest transitions. The index is at 633 nm, from our DFT code's ε∞, with that spectrum's dispersion.", "check_against_measurements": {"summary": "Against measurements on dense films and bulk glasses of oxides and oxynitrides, this method's mean error, and its root-mean-square error in a change, were: density 1% low and 5% (45 cases); Young's modulus 18% low and 21% (29 cases); index 1% high and 3% (34 cases); dielectric constant κ 3% low and 37% (76 cases); Tauc gap 13% low and 23% (31 cases, and 1 with no value). Over amorphous materials of all sorts, they were 1% high and 2% for 50 bond lengths, and 1% high and 13% for 53 coordination numbers. No formation energy or thermal conductivity was compared. Those cases had ε∞ from VASP's finite field at one k-point, so the index and κ with our DFT code's ε∞ haven't been compared with measurements.", "properties": {"density": {"bar": "met", "least_change_taken_as_resolved": "12%"}, "Young's modulus": {"bar": "missed, with an error in a change of 21% (23% among films), against a bar of 11% and 64% for predicting no change", "least_change_taken_as_resolved": "26%"}, "refractive index": {"bar": "missed, with an error in a change of 4.1% among films, against a bar of 3.5% and 19% for predicting no change", "least_change_taken_as_resolved": "7%"}, "dielectric constant κ": {"bar": "missed, with an error in a change of 37% (45% among films), against a bar of 15% and 90% for predicting no change", "least_change_taken_as_resolved": "57%"}, "mean bond length": {"bar": "missed, with an error in a change of 2.7% among films, against a bar of 2% and 22% for predicting no change", "least_change_taken_as_resolved": "4%"}, "mean coordination number": {"bar": "missed, with an error in a change of 13% (15% among films), against a bar of 10% and 69% for predicting no change", "least_change_taken_as_resolved": "17%"}}}, "density_g_per_cm3": {"mean": 6.323, "standard_error": 0.075, "cells": 6}, "youngs_modulus_gpa": {"mean": 111.511, "standard_error": 5.128, "cells": 6}, "refractive_index": {"mean": 2.131, "standard_error": 0.004, "cells": 4}, "static_dielectric_constant": {"mean": 14.635, "standard_error": 0.495, "cells": 4}, "mean_coordination": {"mean": 5.339, "standard_error": 0.061, "cells": 6}, "mean_bond_length_angstrom": {"mean": 2.072, "standard_error": 0.004, "cells": 6}, "formation_energy_ev_per_atom": {"mean": -1.707, "standard_error": 0.009, "cells": 6}, "reuss_lower_bound_on_youngs_modulus_gpa": 104.369, "neighbours": {"In": {"O": {"number": 5.909, "median_distance_angstrom": 2.188}}, "O": {"In": {"number": 0.705, "median_distance_angstrom": 2.188}, "Sn": {"number": 1.748, "median_distance_angstrom": 2.058}, "Zn": {"number": 0.919, "median_distance_angstrom": 2.011}}, "Sn": {"O": {"number": 5.658, "median_distance_angstrom": 2.058}}, "Zn": {"O": {"number": 4.52, "median_distance_angstrom": 2.011}}}, "notes_on_the_results": {"remarks": ["1 of the 6 melts showed Bragg peaks at first, and ended amorphous only when cooled again, faster.", "HSE06's highest filled and lowest empty levels at Γ, which may be a defect's, lie 2.37, 2.17, 2.08, 2.20 eV apart in the cells. It puts the six levels on each side of the gap 1.17 eV further apart, on average, than r²SCAN does.", "No Tauc gap is given, since the fitted line ends below the cells' lowest transitions.", "The cells' own indices are 2.140, 2.121, 2.134, 2.131, and those cells' mean density is 6.334 g/cm³."]}, "run_times": ["r²SCAN response to a field in our DFT code, 4 runs (98 to 103 atoms): 27 to 36 s each on one H100."]}